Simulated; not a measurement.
{"formula": "Pb(BF4)Br", "space_group": "C2/m", "property": "spin–orbit splittings at the band edges", "method": {"name": "r²SCAN with spin–orbit coupling", "program": "dft", "known_error": "In our tests on 11 semiconductors with no atom heavier than tellurium, r²SCAN's split-off energies were typically 5% under the measured ones (in Carrier and Wei, arXiv:cond-mat/0403409), while its gaps are usually too narrow, and its spin splittings have had only one test against measurement (Sakano et al., arXiv:1205.3005)."}, "notes": ["The bands, and so the gap, were made self-consistent with spin–orbit coupling, with no atom moved.", "The crystal has an inversion, which with time reversal keeps every level twofold, so no band's spins are split.", "Coordinates of k are in the reciprocal axes of the conventional cell.", "The remaining notes are on the crystal's structure and ground state.", "Without spin–orbit coupling, the gap in r²SCAN+rVV10 of a halide of Tl or Pb is typically about 10% too narrow.", "With spin–orbit coupling a gap in r²SCAN+rVV10 is usually too narrow, so it needn't be nearer the real one than the gap without."], "caution": "The crystal's structure or ground state is in some doubt; see the notes after the results.", "structure": {"cell": {"a": 10.496, "b": 7.217, "c": 7.077, "beta": 107.99}, "sites": [["Pb", "4i", 0.2116, 0, 0.1582], ["B", "4i", 0.3683, 0, 0.7558], ["Br", "4i", 0.0348, 0, 0.758], ["F", "4i", 0.2858, 0, 0.5598], ["F", "4i", 0.5008, 0, 0.767], ["F", "8j", 0.1624, 0.3429, 0.1432]], "relaxed_in": "r²SCAN+rVV10", "starting_structure": "a calculated one from the Alexandria database"}, "values": {"r²SCAN_gap_without_the_coupling_eV": 4.1, "r²SCAN_gap_with_the_coupling_eV": 3.56, "valence_top_at": "zone-boundary point k = (0.5, 0.5, 0)", "conduction_bottom_at": "near k = (0.01, 0.39, −0.49)", "valence_spin_splitting_meV": 0, "valence_spin_splitting_coefficient_α_eV_Å": 0, "conduction_spin_splitting_meV": 0, "conduction_spin_splitting_coefficient_α_eV_Å": 0}, "ground_state": {"method": "r²SCAN+rVV10", "program": "dft", "energy_above_hull_meV_per_atom": 50, "magnetic_order": "none"}, "notes_on_the_results": {"notes": ["Without the coupling, neither edge is a threefold level that lies clear of the other bands, so no split-off energy is given.", "The remaining notes are on the crystal's structure and ground state.", "The crystal's strongest bonds, judged by their lengths, formed layers before its relaxation, and now form a three-dimensional network."]}, "run_times": {"this_property": ["r²SCAN single point (14 atoms, 48 k-points): 14 s on 4 vCPUs (Intel Xeon).", "r²SCAN single point (14 atoms, 180 k-points): 9 s on 16 vCPUs (Intel Xeon).", "r²SCAN single point with band energies, 2 runs (14 atoms, 48 k-points): 6 s (bands at 73 k-points) and 15 s (bands at 108 k-points) on 16 vCPUs.", "r²SCAN single point with band energies (14 atoms, 48 k-points, bands at 30 k-points): 26 s on 4 vCPUs (Intel Xeon).", "r²SCAN+SOC single point with band energies (14 atoms, 48 k-points, with a search for the band edges over many further k-points): 17 s on 16 vCPUs (Intel Xeon).", "Together these used 15 vCPU-minutes."]}}